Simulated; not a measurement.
{"formula": "Sr2NbN3", "space_group": "C2/c", "property": "point defect", "of": {"defect": "Sr vacancy", "site": ["Sr", "8f", 0.2414, 0.2017, 0.8578]}, "method": {"name": "r²SCAN supercell at one k-point, searched from several starting structures in PBEsol, corrected for its size, and set against HSE06's band edges", "program": "VASP 6.6.1, with our DFT code for the band edges and the permittivity, and pydefect 0.10.1 for the correction"}, "notes": ["The remaining notes are on the crystal's structure and ground state.", "The gap in r²SCAN is typically 20 to 30% too narrow, by our tests."], "caution": "Some of these results are doubtful; see the notes after them.", "structure": {"cell": {"a": 6.022, "b": 11.237, "c": 12.567, "beta": 92.53}, "sites": [["Sr", "8f", 0.2301, 0.1157, 0.4227], ["Sr", "8f", 0.2414, 0.2017, 0.8578], ["Nb", "8f", 0.2333, 0.4987, 0.3368], ["N", "4e", 0, 0.5874, 0.25], ["N", "4e", 0, 0.998, 0.25], ["N", "8f", 0.1669, 0.338, 0.3749], ["N", "8f", 0.2097, 0.0929, 0.0406]], "relaxed_in": "r²SCAN", "starting_structure": "a calculated one from the Materials Project"}, "values": {"host_band_gap_eV": 3.36, "stable_charges": [0, -2], "further_charges_may_be_stable": true, "transition_levels": [{"charges": "0/-2", "above_valence_band_eV": 1.13, "below_conduction_band_eV": 2.23}], "formation_energy_with_fermi_level_at_valence_band_top_eV": {"0": 3.74, "-2": 6.01}, "formation_energy_with_fermi_level_in_mid_gap_eV": 2.65, "growth_for_these_energies": {"favours_the_defect": "most", "chemical_potentials_from_elements_at_0_K_eV": {"Sr": -1.51}, "in_equilibrium_with": ["N₂ gas at 1000 K and 1 bar", "solid NbN from the Materials Project"]}, "opposite_growth": {"chemical_potentials_from_elements_at_0_K_eV": {"Sr": 0.0}, "in_equilibrium_with": ["elemental Sr"], "adds_to_formation_energy_eV": 1.52}}, "ground_state": {"method": "r²SCAN", "program": "our DFT code", "energy_above_hull_meV_per_atom": 0, "magnetic_order": "none"}, "notes_on_the_results": {"notes": ["Charges from +4 to −2 were calculated, in a supercell of 72 atoms whose images lie 10.6 Å apart. There, at one mean-value k-point, away from Γ, VASP relaxed 34 defect structures with PBEsol, and then, with r²SCAN, the best at each charge that the defect held. A relaxation stops, often at its first step in the second functional, once it is predicted to gain under 4 meV more in the first or 8 meV in the second, and that gain is counted. One that runs out of steps may have up to 50 meV left. The size correction (after Kumagai and Oba) uses a static permittivity of 13.2 to 16.3 by axis. Of two sites it is on the one that is lowest at a charge of −2, by 0.42 eV in PBEsol. Its other charges were started only there, and on another site its levels may differ.", "Aligned by the mean electrostatic potential, HSE06's valence-band top lies 0.47 eV below r²SCAN's, and its conduction-band bottom 0.20 eV above r²SCAN's, whose gap is 2.68 eV with the supercell's settings. Unless it is said below, a deep level stays put while those edges move, so its depth changes by that edge's shift.", "The level (0/−2) takes more than one electron at once (negative U), and there the charge −1 lies 0.39 eV higher with its hole self-trapped (and its self-interaction taken out).", "At a charge of −2, its 6 nearest N (at first 2.60 to 3.06 Å away) move by 0.1 to 0.6 Å outwards. At a charge of 0, one N atom nearby moves 1.0 Å away from the site, and then has 1 N at 1.55 Å, while 2 other N atoms move 0.7 to 0.9 Å.", "The following capture's numbers are only for information, and aren't settled, since one of its two states is never stable. At a charge of −1 the defect can capture an electron from the conduction-band bottom, which frees 2.61 eV. The atoms then move, by 2.3 amu^½ Å in mass-weighted distance, and give 0.47 eV to phonons, so the emission peaks at 2.14 eV. Of that relaxation, 0.19 eV is the correction for the cell's size, mostly for the ions' polarisation beyond it. The motion and its forces are only those within the cell. By the forces that set off that motion, the phonons' mean energy is 62 meV, and so the Huang–Rhys factor is 7.7. That makes the band 0.40 eV wide at half its height in the cold, and 0.44 eV at 300 K. The two states' parabolas cross 2.4 eV up, which is the classical barrier to capture without light. Any error in HSE06's gap passes into these energies. This capture is at the level (−1/−2), 0.75 eV above the valence-band top and 2.61 eV below the conduction-band bottom. That isn't among the levels above, since the state at a charge of −1 misses being stable by 0.39 eV where it comes nearest. In that state the hole traps itself. 44% of its orbital is on one N, with 22% in all on two more N and 6% on one Nb nearby. The first N's bond to Nb, of 1.88 Å, lengthens by 0.06 Å, and its 4 bonds to Sr, of 2.51 to 3.26 Å, change by between −0.05 and +0.23 Å.", "At a charge of +4 and 0 at least one starting structure didn't settle, or rearranged the whole cell, and is left out. At a charge of 0 or above, the vacancy's holes can bond the anions around it in many ways. So further starting structures brought those anions together, or moved one towards the empty site. The most promising new structures, if any, were also relaxed in r²SCAN, and count where it finds them clearly lower. A still lower one isn't ruled out. At a charge of +1, r²SCAN's own state would be stable. It is left out, since this method can't put a further hole's energy on the same footing as the trapped first one's, so the defect may well turn positive.", "These further numbers aren't settled. States at a charge of +2 and +1 aren't counted, since this method can't put a further, loosely held hole on the same footing as the trapped first one. If they are counted, then by r²SCAN's own states, at +3, +2, +1, 0 and −2, without the trapped one, (+2/+1) lies 0.37 eV above the valence-band top, and (+1/−2) lies 1.13 eV above the valence-band top.", "With the Fermi level at the valence-band top, Nb on Sr's site and a distant vacancy of Nb together cost 6.3 eV less, so there this vacancy may turn into such a pair.", "With the Fermi level at the valence-band top, the formation energy is 5.26 eV at a charge of −1. By these runs that charge is never stable.", "N₂ is taken as no richer than at 1000 K and 1 bar, and all else is at 0 K. With the Fermi level less than 0.35 eV below the conduction-band bottom its energy is below zero, so it would form until it had pushed the Fermi level back.", "Only the nearest neighbours are listed, so longer bonds may be left out. HSE06 often makes so wide a gap too narrow, by a few tenths of an eV or, in the widest, by over 2 eV, so levels may lie further from one edge or both than is given, and one just inside the true gap may be missed. The edges' error also passes into the formation energies of charged states, and of those with a shallow or localised carrier.", "The remaining notes are on the crystal's structure and ground state.", "Learned potentials relaxed some other structures of this formula and put them higher, and DFT didn't calculate them, so one may still be lower."], "on_the_method": {"known_error": "This sort of defect wasn't checked systematically, but donors' levels deeper than 0.1 eV were 0.4 eV from measured ones on average, and anion vacancies' 0.6 eV; formation energies were 0.5 eV off for Schottky and Frenkel pairs, nearly all in halides, and a like calculation of neutral oxygen vacancies was 0.8 eV off."}}, "run_times": {"this_property": ["Our DFT code, r²SCAN single point (24 atoms, 24 k-points): 12 s on 4 vCPUs (AMD EPYC).", "Our DFT code, HSE06 single point with band energies (24 atoms, 24 k-points, bands at 6 k-points): 3.8 min on 16 vCPUs (AMD EPYC).", "Our DFT code, r²SCAN single point with band energies (24 atoms, 50 k-points, bands at 4 k-points): 10 s on 16 vCPUs (AMD EPYC).", "Our DFT code, r²SCAN DFPT Γ-point phonons, permittivity and Born charges with their ground state (24 atoms, 40 k-points, further k-points of its own for the field's response): 2.0 min on 16 vCPUs (AMD EPYC).", "pydefect, finite-size charge corrections, 33 runs: 2 to 4 s each on 4 vCPUs (AMD EPYC), summing to 89 s.", "Its runs, timed or not, include those on the perfect crystal, and any on an element, but not those behind its hull of competing phases."]}}